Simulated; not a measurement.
{"formula": "Rb4KCuSb2", "space_group": "R-3m", "property": "Bader charges", "method": {"name": "r²SCAN+rVV10, with Bader's analysis of the density", "program": "our DFT code", "known_error": "In our tests on over 100 crystals, our DFT code's and VASP's mean charges of an element differed by 0.01 e in the median, and by about 0.3 e at most, in perchlorates, where our DFT code's match a calculation with all the electrons."}, "notes": ["A Bader charge is not an oxidation state: in a salt it's usually smaller, and in an alloy it also counts how the atoms share the space.", "Our own script averages the atoms' charges, and gives any maximum of the density on a bond between two like atoms of a non-metal or metalloid to those atoms.", "The values leave out spin–orbit coupling.", "The remaining notes are on the crystal's structure and ground state.", "Without spin–orbit coupling, a narrow gap in r²SCAN+rVV10 of a compound of Sb, Te, Hg or Tl can be too wide as well as too narrow."], "values": {"mean_charges_e": {"Rb": 0.69, "K": 0.75, "Cu": -0.38, "Sb": -1.57}, "mean_basin_volumes_Å3": {"Rb": 31.8, "K": 26.6, "Cu": 27.3, "Sb": 63.0}}, "structure": {"cell": {"a": 6.116, "c": 28.431}, "sites": [["Rb", "6c", 0, 0, 0.1394], ["Rb", "6c", 0, 0, 0.284], ["K", "3a", 0, 0, 0], ["Cu", "3b", 0, 0, 0.5], ["Sb", "6c", 0, 0, 0.4129]], "relaxed_in": "r²SCAN+rVV10", "starting_structure": "a calculated one from the Open Quantum Materials Database"}, "ground_state": {"method": "r²SCAN+rVV10", "program": "our DFT code", "energy_above_hull_meV_per_atom": 25, "magnetic_order": "none"}, "run_times": {"this_property": ["Our DFT code, r²SCAN+rVV10 single point with Bader charges (8 atoms, 196 k-points): 27 s on 4 vCPUs (AMD EPYC)."]}}